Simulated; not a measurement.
{"formula": "RbAg2SbS4", "space_group": "P3_221", "property": "relaxed structure and ground state", "method": {"name": "PBEsol", "program": "dft", "in_general": "The crystal is relaxed with density functional theory in a plane-wave PAW code, using PBEsol, a GGA functional, with spin. DFT starts from a learned potential's guess (PET-MAD or PET-OMat) where that lies near the starting structure, and from the starting structure too where the guess goes far. A few collinear magnetic orders are tried wherever a moment survives, and the relaxation keeps the starting symmetry unless such an order lowers it. All this is at 0 K, for perfectly ordered crystals, without zero-point energy, spin–orbit coupling, a Hubbard U or long-range dispersion forces."}, "structure": {"cell": {"a": 6.592, "c": 16.53}, "sites": [["Rb", "3a", 0.4436, 0, "2/3"], ["Ag", "6c", 0.0871, 0.4114, 0.5743], ["Sb", "3b", 0.2831, 0, "1/6"], ["S", "6c", 0.0253, 0.5095, 0.9483], ["S", "6c", 0.0983, 0.7635, 0.5049]], "relaxed_in": "PBEsol", "starting_structure": "a measured one from the Crystallography Open Database", "before_relaxation": {"space_group": "P3_221", "cell": {"a": 6.63, "c": 16.7}, "sites": [["Rb", "3a", 0.443, 0, "2/3"], ["Ag", "6c", 0.0979, 0.3807, 0.5705], ["Sb", "3b", 0.2782, 0, "1/6"], ["S", "6c", 0.0198, 0.4934, 0.9467], ["S", "6c", 0.0924, 0.7598, 0.5079]]}}, "values": {"volume_Å3_per_atom": 25.92, "density_g_per_cm3": 4.41, "formation_energy_eV_per_atom": -0.382, "band_gap_eV": 0.51, "least_direct_gap_eV": 0.59, "magnetic_order": "none"}, "measured": ["Measured at an unlisted temperature: a = 6.630 Å and c = 16.700 Å (Schimek et al., Journal of Solid State Chemistry, 1996; COD 1509707). The relaxed volume is 2.1% smaller. In the measured cell, the relaxed fractional coordinates put every atom within 0.26 Å of its measured place."], "notes_on_the_results": {"notes": ["Relaxed RbAg₂SbS₄: space group P3_221, 24 atoms in the primitive cell, 25.92 Å³ per atom, 4.41 g/cm³", "Neighbours: Rb has 8 S at 3.35 to 3.46 Å. Ag has 4 S at 2.47 to 2.61 Å [AgS₄, with angles of 94 to 137°]. Sb has 4 S (2 at 2.37 and 2 at 2.38 Å) [SbS₄ tetrahedron]. S1 has 1 Sb at 2.37 Å, 2 Ag at 2.48 and 2.61 Å and 2 Rb at 3.37 and 3.46 Å. S2 has 1 Sb at 2.38 Å, 2 Ag at 2.47 and 2.56 Å and 2 Rb at 3.35 and 3.40 Å. The shortest Rb–Ag distance is 3.71 Å and Ag–Sb 3.80 Å.", "DFT ends in this structure both from the starting structure and from a learned potential's guess.", "Formation energy: −0.382 eV per atom, from bcc Rb (space group Im-3m), fcc Ag (space group Fm-3m), rhombohedral Sb (space group R-3m) and orthorhombic S₈ (space group Fddd).", "Magnetism: no moments survive from a start with parallel spins.", "Band gap (PBEsol): 0.51 eV, indirect, from A to Γ. At their nearest, the two edges' k-points lie 0.19 Å⁻¹ apart. The least direct gap is 0.59 eV, at Γ."]}, "run_times": {"this_calculation": ["PBEsol single point, 4 runs (24 atoms): from 35 s (36 k-points, spin-polarised) to 39 s (72 k-points) on 4 vCPUs (AMD EPYC), summing to 2.5 min.", "PBEsol relaxation, 2 runs (24 atoms, 36 k-points): 14 s (7 steps) and 24 s (5 steps) on 16 vCPUs.", "PBEsol single point with band energies (24 atoms, 50 k-points, bands at 51 k-points): 31 s on 16 vCPUs (Intel Xeon).", "PBEsol single point with band energies, 2 runs (24 atoms, 50 k-points): 37 s (bands at 7 k-points) and 44 s (bands at 13 k-points) on 4 vCPUs (AMD EPYC).", "Together these used 34 vCPU-minutes."]}}